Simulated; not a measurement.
{"title": "Ag dissolved in Ni₂Al₃", "series": ["Ag in intermetallic compounds, on a host atom's site", "Guests in Ni₂Al₃, on the Al site", "Guests in Ni₂Al₃, on the Ni site"], "method": "Plane-wave PAW DFT in our DFT code, in a neutral periodic cell of the ideal crystal, of fixed size, at 0 K, with no zero-point energy or spin–orbit coupling. The learned potential PET-MAD-S 1.6 proposed starting structures, and gives none of the values. r²SCAN relaxed them with quicker settings: a 2×2×2 k-mesh, a smearing of 0.2 eV, coarser grids, larger cores for a host's late metals, and plane waves that fade out around 390 eV. r²SCAN's energies are single points at those structures, on a 6×6×6 mesh (interpolated from a coarser one) with that cutoff at 510 eV and a search for lower electronic and magnetic states, and are extrapolated from a smearing of 0.1 eV to none. PBEsol, RPBE and optB86b-vdW gave single points on the coarse mesh, with spin only where r²SCAN has moments and with those structures stretched to each one's own lattice, and take r²SCAN's correction for the mesh.", "definitions": "A solution energy is that of putting one guest atom in the crystal, and is positive where that costs energy. The guest comes from face-centred cubic Ag. A removed host atom goes to a reservoir at either of two limits. Each is where the host meets that pure element (face-centred cubic Ni; face-centred cubic Al) or, if that comes first, where the other element's vacancies cost nothing. Each method has its own limits, which are named as in r²SCAN. These are outer bounds, which ignore antisites, the host's other compounds and any that the guest would form. A relaxation volume is by how much the defect would swell the crystal at a fixed shape (which the bulk modulus also assumes), from the cell's pressure. The strain energy is roughly what that swelling would take off the solution energy, and hasn't been taken off. A route's highest saddle includes the making of any vacancy, and so is its activation energy in equilibrium, along its easiest direction. Routes and sites that aren't listed aren't compared, and may be lower.", "known_errors": "These solution energies haven't been checked against measurements. In compounds, activation energies were on average 51% off the measured ones, and 9 of 10 were too high. That misses our mark for the values. In tests, a final mesh 1.6 times as dense moved 9 solution energies by 0.03 eV on average (0.9% of their size, and 0.06 eV at most). Cells of twice the size moved 15 solution energies by 0.05 eV on average (1.4% of their size, and 0.19 eV at most). VASP in our DFT code's place moved 9 solution energies by 0.01 eV on average (0.3% of their size, and 0.03 eV at most).", "doubts": ["Some of these results are doubtful; see the notes after them."], "host": {"name": "Ni₂Al₃", "structure": "Ni₂Al₃ type", "space_group": "P-3m1 (164)", "r²SCAN lattice constants, Å": [4.005, 4.005, 4.869], "r²SCAN bulk modulus, GPa": 145, "supercell": "90 sites, at least 11.96 Å from their images", "formation energy, eV per atom": {"r²SCAN": -0.64, "PBEsol": -0.62, "RPBE": -0.6, "optB86b-vdW": -0.62}, "r²SCAN mean Bader charges, e": {"Ni": -2.75, "Al": 1.83}, "r²SCAN chemical potentials, in eV from the pure elements'": {"Ni-rich": {"Ni": 0.0, "Al": -1.06}, "Al-rich": {"Ni": -1.6, "Al": 0.0}}}, "sites": {"on the Ni site": {"solution energy, eV": {"against pure Ni": {"r²SCAN": 1.78, "PBEsol": 1.6, "RPBE": 1.68, "optB86b-vdW": 1.67}, "Ni-rich": {"r²SCAN": 1.78, "PBEsol": 1.6, "RPBE": 1.68, "optB86b-vdW": 1.67}, "Al-rich": {"r²SCAN": 0.18, "PBEsol": 0.04, "RPBE": 0.19, "optB86b-vdW": 0.13}}, "agreement": "r²SCAN, PBEsol, RPBE and optB86b-vdW put its value against pure Ni from 1.60 to 1.78 eV, a spread of 10% of r²SCAN's value.", "in r²SCAN": {"guest's nearest atoms' distances, Å": {"Al": [2.49, 2.55, 2.55, 2.55, 2.57, 2.63, 2.63, 2.63], "Ni": [2.76, 2.76, 2.76]}, "guest's Bader charge, e": -2.23, "guest's Bader volume, Å³": 25.5, "guest's moment, μB": 0.0, "relaxation volume, Å³": 9.3, "those distances in the perfect crystal, Å": {"Al": [2.42, 2.42, 2.42, 2.42, 2.44, 2.52, 2.52, 2.52], "Ni": [2.72, 2.72, 2.72]}, "guest's distance from the site, Å": 0.06, "largest move of a host atom, Å": 0.14, "strain energy of the fixed cell, eV": 0.03, "atoms around the guest (x y z from it, Å)": "Al 0.00 0.00 2.49; Al -2.07 1.20 -0.89; Al 0.00 -2.39 -0.89; Al 2.07 1.20 -0.89; Al 0.00 0.00 -2.57; Al -2.12 -1.22 0.98; Al 0.00 2.44 0.98; Al 2.12 -1.22 0.98; Ni -2.01 -1.16 -1.49; Ni 0.00 2.32 -1.49; Ni 2.01 -1.16 -1.49"}}, "on the Al site": {"solution energy, eV": {"against pure Al": {"r²SCAN": 1.87, "PBEsol": 1.58, "RPBE": 1.61, "optB86b-vdW": 1.62}, "Ni-rich": {"r²SCAN": 0.8, "PBEsol": 0.54, "RPBE": 0.62, "optB86b-vdW": 0.59}, "Al-rich": {"r²SCAN": 1.87, "PBEsol": 1.58, "RPBE": 1.61, "optB86b-vdW": 1.62}}, "agreement": "r²SCAN, PBEsol, RPBE and optB86b-vdW put its value against pure Al from 1.58 to 1.87 eV, a spread of 16% of r²SCAN's value.", "in r²SCAN": {"guest's nearest atoms' distances, Å": {"Ni": [2.54, 2.56, 2.63, 2.63, 2.63], "Al": [2.66, 2.66, 2.66, 2.87, 2.88, 2.88]}, "guest's Bader charge, e": -0.69, "guest's Bader volume, Å³": 19.9, "guest's moment, μB": 0.0, "relaxation volume, Å³": 3.8, "those distances in the perfect crystal, Å": {"Ni": [2.42, 2.44, 2.52, 2.52, 2.52], "Al": [2.73, 2.73, 2.73, 2.88, 2.88, 2.88]}, "guest's distance from the site, Å": 0.07, "largest move of a host atom, Å": 0.16, "strain energy of the fixed cell, eV": 0.01, "atoms around the guest (x y z from it, Å)": "Ni 0.00 0.00 2.54; Ni 0.00 0.00 -2.56; Ni 2.07 1.19 -1.11; Ni -2.07 1.19 -1.11; Ni 0.00 -2.39 -1.11; Al -1.97 1.13 1.37; Al 1.97 1.13 1.37; Al 0.00 -2.27 1.37; Al 0.00 2.28 -1.75; Al -1.98 -1.14 -1.74; Al 1.98 -1.14 -1.75", "each Wyckoff site's energy over the lowest, with the quicker settings, eV": [["1a", 0.41], ["2d", 0.0]]}}}, "compared": {"Ni-rich": {"lowest of these sites": {"r²SCAN": "Al site", "PBEsol": "Al site", "RPBE": "Al site", "optB86b-vdW": "Al site"}, "each route's highest saddle over the guest on its lowest site, eV": {"by Ni vacancies": {"r²SCAN": 5.82, "PBEsol": 5.72, "RPBE": 5.39, "optB86b-vdW": 5.55}, "by Al vacancies": {"r²SCAN": 2.95, "PBEsol": 2.75, "RPBE": 2.46, "optB86b-vdW": 2.55}}, "lowest of these routes": {"r²SCAN": "by Al vacancies", "PBEsol": "by Al vacancies", "RPBE": "by Al vacancies", "optB86b-vdW": "by Al vacancies"}}, "Al-rich": {"lowest of these sites": {"r²SCAN": "Ni site", "PBEsol": "Ni site", "RPBE": "Ni site", "optB86b-vdW": "Ni site"}, "each route's highest saddle over the guest on its lowest site, eV": {"by Ni vacancies": {"r²SCAN": 3.25, "PBEsol": 3.12, "RPBE": 2.84, "optB86b-vdW": 2.92}, "by Al vacancies": {"r²SCAN": 5.7, "PBEsol": 5.32, "RPBE": 4.87, "optB86b-vdW": 5.07}}, "lowest of these routes": {"r²SCAN": "by Ni vacancies", "PBEsol": "by Ni vacancies", "RPBE": "by Ni vacancies", "optB86b-vdW": "by Ni vacancies"}}}, "notes_on_the_results": {"doubts": ["The route by Ni vacancies has doubts, which its own record lists.", "The route by Al vacancies has doubts, which its own record lists."]}, "run_times": ["r²SCAN relaxation of the perfect supercell, in our DFT code (90 atoms): 26 s on 16 vCPUs (AMD EPYC).", "r²SCAN single points at the full cutoff, on the fine mesh with a search for lower electronic states, and on the coarse mesh, in our DFT code, 3 runs (90 atoms): 25 to 36 s each on one H100.", "single points in PBEsol, RPBE, optB86b-vdW, in our DFT code, 3 runs (90 atoms): 9 to 16 s each on one H100.", "relaxations of a reference crystal or molecule in each functional, in our DFT code, 8 runs (1 to 5 atoms): 6 to 34 s each on 8 vCPUs (AMD EPYC, Intel Xeon).", "a search for single sites' forms with the learned potential PET-MAD-S 1.6, which only proposes structures, 2 runs (90 atoms): 87 to 126 s each on 4 vCPUs (AMD EPYC).", "r²SCAN relaxations of one site, in our DFT code, 2 runs (90 atoms): 36 to 73 s each on 8 vCPUs (AMD EPYC 9755)."]}